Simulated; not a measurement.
{"formula": "Ti7Co3", "space_group": "P6_3mc", "property": "plasma frequency and Fermi velocity", "method": {"name": "r²SCAN", "program": "The DFT code and BoltzTraP2 26.3.1", "known_error": "In our tests on 28 metals, its plasma frequencies missed the measured ones by 13% in the median and were mostly too high, most of all in the magnets Fe and FeSn, at 1.7 and 2.6 times the measured."}, "notes": ["BoltzTraP2 interpolated the bands from 390 irreducible k-points. The sums over the Fermi surface are at 300 K, without spin–orbit coupling. The plasma frequency is Drude's, unscreened. All electrons are taken to have one mean free path λ, which isn't calculated. Correlations that make electrons heavier are left out.", "The remaining notes are on the crystal's structure and ground state.", "r²SCAN puts the magnetic metals Cr, Fe and Co too low in energy beside many of their compounds, so one that has been made can seem unstable, most of all where that element is among its competing phases."], "values": {"plasma_frequency_eV": 1.66, "rms_fermi_velocity_1e5_m_per_s": 1.27, "resistivity_times_mean_free_path_1e-16_ohm_m2": 24.0, "lowest_plasma_frequency_eV": 1.52, "highest_plasma_frequency_eV": 1.72, "resistivity_times_mean_free_path_along_best_axis_1e-16_ohm_m2": 23.1, "resistivity_times_mean_free_path_along_worst_axis_1e-16_ohm_m2": 26.3}, "structure": {"cell": {"a": 8.195, "c": 5.221}, "sites": [["Ti", "2b", "1/3", "2/3", 0], ["Ti", "6c", 0.1317, 0.8683, 0.1906], ["Ti", "6c", 0.4637, 0.5363, 0.4835], ["Co", "6c", 0.1911, 0.8089, 0.7395]], "relaxed_in": "r²SCAN", "starting_structure": "a calculated one from the Alexandria database"}, "ground_state": {"method": "r²SCAN", "program": "dft", "energy_above_hull_meV_per_atom": 115, "magnetic_order": "none"}, "notes_on_the_results": {"notes": ["The plasma frequency is 1.72 eV in the ab plane and 1.52 along c, with a root mean square of 1.66. On their own k-mesh, these sums have 0.99 states per eV and atom at the Fermi level.", "The resistivity times λ is 23.1 × 10⁻¹⁶ Ω m² in the ab plane and 26.3 along c, with a harmonic mean of 24.0."]}, "run_times": {"this_property": ["r²SCAN single point with band energies, 7 runs (20 atoms, 200 k-points): from 11 s (bands at 35 k-points) to 4.6 min (bands at 320 k-points) on 16 vCPUs, summing to 11 min.", "BoltzTraP2, band interpolation and Boltzmann transport, 4 runs (20 atoms, 16 bands): from 4 s (35 irreducible k-points) to 6 s (390 irreducible k-points) on 4 vCPUs (Intel Xeon), summing to 18 s.", "Together these used 2.9 vCPU-hours."]}}